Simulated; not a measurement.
{"material": "amorphous Si₅₂Sr₃₁Ti₁₁B₆ oxide", "family": "silicate glasses and oxynitrides", "design": {"base": "Si", "second": "B", "second_percent": 6, "third": "Ti", "third_percent": 11, "fourth": "Sr", "fourth_percent": 31, "nitrogen": 0}, "nominal_atomic_percent": {"B": 2.26, "O": 62.41, "Si": 19.55, "Sr": 11.65, "Ti": 4.14}, "method": "One cell of this glass, which learned potentials quenched from the melt and DFT then relaxed. One cell's values scatter about the glass's. Springs kept the hot anions from pairing. So fast a quench leaves more disorder than a real glass has, and the composition may really crystallise or unmix. VASP then calculated the cells in r²SCAN+rVV10 at one k-point, without spin. A cell counts as relaxed if no force is over 0.15 eV/Å. A learned potential proposes how the ions follow a strain or a field, and directions in which it slides are pinned. That can leave one cell's modulus a fifth too high. The moduli are Voigt's averages, an upper bound. Neighbours are counted within 1.32 times the cation's usual distance to its three nearest anions, and their means are over the cations. The mean bond length averages each kind of bond's median. The formation energy is from the elements' crystals and molecules, whose runs had their own cutoff and k-meshes, with no correction. The electrons' responses are plain r²SCAN's. The spectrum is of independent electrons on a finer mesh, with the empty bands raised by HSE06's shift. Tauc's line is fitted where α is 30,000 to 100,000 per cm, and no gap is given where it ends well below the cells' lowest transitions. The index is at 633 nm, from ε∞ in a finite field, with that spectrum's dispersion.", "check_against_measurements": {"summary": "Against measurements on dense films and bulk glasses of oxides and oxynitrides, this method's mean error, and its root-mean-square error in a change, were: density 1% low and 5% (45 cases); Young's modulus 18% low and 21% (29 cases); index 1% high and 3% (34 cases); dielectric constant κ 3% low and 37% (76 cases); Tauc gap 13% low and 23% (31 cases, and 1 with no value). Over amorphous materials of all sorts, they were 1% high and 2% for 50 bond lengths, and 1% high and 13% for 53 coordination numbers. No formation energy or thermal conductivity was compared.", "properties": {"density": {"bar": "met", "least_change_taken_as_resolved": "12%"}, "Young's modulus": {"bar": "missed, with an error in a change of 21% (23% among films), against a bar of 11% and 64% for predicting no change", "least_change_taken_as_resolved": "26%"}, "refractive index": {"bar": "missed, with an error in a change of 4.1% among films, against a bar of 3.5% and 19% for predicting no change", "least_change_taken_as_resolved": "7%"}, "dielectric constant κ": {"bar": "missed, with an error in a change of 37% (45% among films), against a bar of 15% and 90% for predicting no change", "least_change_taken_as_resolved": "57%"}, "Tauc gap": {"bar": "missed, with an error in a change of 23%, against a bar of 9% and 39% for predicting no change", "least_change_taken_as_resolved": "26%"}, "mean bond length": {"bar": "missed, with an error in a change of 2.7% among films, against a bar of 2% and 22% for predicting no change", "least_change_taken_as_resolved": "4%"}, "mean coordination number": {"bar": "missed, with an error in a change of 13% (15% among films), against a bar of 10% and 69% for predicting no change", "least_change_taken_as_resolved": "17%"}}}, "atoms_in_the_cell": {"B": 4, "O": 63, "Si": 19, "Sr": 11, "Ti": 4}, "density_g_per_cm3": 3.252, "youngs_modulus_gpa": 51.347, "mean_coordination": 5.0, "mean_bond_length_angstrom": 2.079, "formation_energy_ev_per_atom": -3.109, "bulk_modulus_gpa": 51.578, "shear_modulus_gpa": 19.244, "failures": [], "structure_from_the_learned_potential": {"cubic_cell_side_angstrom": 11.234, "positions_angstrom": {"B": [[3.291, 5.96, 1.174], [10.307, 3.33, 8.235], [7.986, 4.429, 10.212], [0.61, 6.267, 5.297]], "O": [[9.684, 1.322, 2.487], [9.401, 9.128, 6.092], [1.867, 9.639, 1.339], [6.693, 9.461, 5.813], [7.75, 7.553, 7.351], [0.015, 11.086, 5.755], [4.747, 2.577, 3.805], [4.25, 0.509, 2.161], [8.074, 5.172, 9.15], [7.359, 2.693, 3.876], [2.962, 4.836, 2.023], [1.976, 3.176, 0.112], [2.763, 7.173, 1.723], [1.419, 10.259, 10.001], [10.461, 11.078, 8.168], [0.794, 6.027, 3.928], [3.244, 7.831, 7.769], [7.351, 3.189, 10.371], [5.215, 6.395, 9.483], [0.93, 3.58, 5.781], [9.669, 8.821, 9.32], [2.723, 3.52, 8.916], [10.229, 5.89, 1.889], [0.496, 0.517, 0.678], [5.892, 4.961, 3.498], [8.737, 0.096, 4.83], [1.557, 6.996, 5.951], [2.977, 0.593, 4.452], [5.864, 3.745, 5.814], [4.913, 3.982, 10.67], [11.119, 4.495, 10.87], [5.748, 3.308, 8.264], [9.984, 2.342, 5.348], [4.084, 10.361, 8.852], [8.231, 8.268, 0.403], [9.987, 4.362, 4.079], [8.718, 11.146, 10.258], [9.674, 3.92, 7.108], [4.479, 9.239, 1.344], [10.259, 6.852, 10.671], [2.885, 5.637, 10.935], [6.562, 10.738, 1.51], [5.945, 1.195, 6.659], [7.247, 8.225, 3.433], [0.558, 3.879, 2.286], [1.358, 1.33, 7.605], [3.65, 2.441, 6.683], [5.327, 1.417, 10.124], [5.234, 9.91, 3.797], [1.44, 6.067, 8.589], [3.316, 5.315, 6.756], [5.118, 7.535, 5.049], [2.477, 2.276, 2.552], [7.962, 10.227, 7.954], [0.384, 3.705, 8.437], [10.807, 5.701, 5.953], [1.701, 9.981, 7.436], [4.753, 6.113, 0.927], [9.653, 2.459, 8.966], [3.082, 8.351, 10.582], [10.534, 9.742, 3.693], [10.668, 9.305, 0.449], [8.594, 4.819, 0.244]], "Si": [[10.538, 3.944, 5.646], [10.088, 5.497, 0.303], [9.622, 8.333, 10.891], [11.016, 5.062, 3.053], [9.99, 10.26, 5.079], [3.05, 8.571, 0.927], [5.25, 2.61, 6.86], [5.195, 10.421, 2.235], [0.619, 11.143, 7.282], [0.779, 10.248, 0.241], [3.677, 1.48, 3.34], [2.413, 6.511, 7.34], [9.266, 10.372, 8.99], [6.009, 3.539, 4.166], [2.031, 3.55, 1.659], [5.811, 2.902, 9.869], [6.107, 8.643, 4.472], [4.55, 5.567, 10.605], [7.91, 9.012, 6.785]], "Sr": [[4.202, 10.717, 6.234], [8.282, 1.571, 7.156], [2.836, 1.24, 10.111], [7.021, 6.386, 1.888], [6.225, 10.395, 10.34], [9.817, 6.463, 8.078], [8.656, 9.912, 2.199], [0.862, 0.319, 3.178], [9.82, 1.95, 0.058], [3.577, 5.923, 4.264], [5.856, 5.996, 7.311]], "Ti": [[8.928, 1.779, 3.979], [1.553, 4.548, 9.823], [2.762, 9.226, 8.945], [1.982, 3.049, 7.212]]}}, "structure_relaxed_by_dft": {"cubic_cell_side_angstrom": 11.184, "positions_angstrom": {"B": [[3.283, 5.921, 1.182], [10.271, 3.339, 8.151], [7.947, 4.407, 10.138], [0.582, 6.278, 5.275]], "O": [[9.563, 1.201, 2.436], [9.393, 9.028, 6.126], [1.902, 9.607, 1.353], [6.676, 9.402, 5.83], [7.704, 7.528, 7.415], [0.01, 11.047, 5.749], [4.605, 2.675, 3.832], [4.307, 0.568, 2.187], [8.092, 5.106, 9.052], [7.229, 2.637, 3.793], [2.917, 4.799, 2.023], [1.913, 3.166, 0.096], [2.797, 7.15, 1.745], [1.457, 10.197, 9.96], [10.466, 11.067, 8.155], [0.776, 6.051, 3.902], [3.286, 7.722, 7.711], [7.325, 3.162, 10.322], [5.229, 6.256, 9.451], [0.878, 3.489, 5.655], [9.686, 8.807, 9.26], [2.685, 3.547, 8.884], [10.174, 5.925, 1.849], [0.515, 0.524, 0.686], [5.854, 4.991, 3.499], [8.687, 11.177, 4.823], [1.493, 7.048, 5.945], [2.944, 0.583, 4.438], [5.859, 3.753, 5.801], [4.845, 3.868, 10.67], [11.012, 4.442, 10.812], [5.705, 3.285, 8.25], [9.866, 2.326, 5.152], [4.123, 10.265, 8.792], [8.203, 8.241, 0.359], [9.864, 4.456, 4.04], [8.72, 11.1, 10.255], [9.588, 3.822, 6.992], [4.511, 9.229, 1.369], [10.233, 6.823, 10.586], [2.866, 5.609, 10.895], [6.606, 10.709, 1.549], [5.951, 1.192, 6.609], [7.239, 8.177, 3.45], [0.504, 3.876, 2.287], [1.379, 1.396, 7.57], [3.647, 2.444, 6.65], [5.325, 1.34, 10.063], [5.241, 9.889, 3.822], [1.369, 6.15, 8.623], [3.016, 5.148, 6.719], [5.08, 7.498, 5.041], [2.412, 2.236, 2.52], [7.959, 10.219, 7.937], [0.371, 3.82, 8.308], [10.778, 5.644, 5.942], [1.754, 9.974, 7.402], [4.752, 6.033, 0.942], [9.673, 2.453, 8.915], [3.15, 8.317, 10.549], [10.539, 9.619, 3.715], [10.665, 9.245, 0.461], [8.501, 4.852, 0.234]], "Si": [[10.45, 3.906, 5.542], [10.011, 5.486, 0.276], [9.613, 8.307, 10.821], [10.934, 5.097, 3.027], [9.975, 10.147, 5.092], [3.09, 8.549, 0.944], [5.246, 2.601, 6.83], [5.227, 10.414, 2.265], [0.67, 11.152, 7.258], [0.815, 10.207, 0.253], [3.631, 1.499, 3.339], [2.31, 6.489, 7.324], [9.271, 10.361, 8.967], [5.941, 3.553, 4.143], [1.973, 3.524, 1.65], [5.786, 2.839, 9.844], [6.094, 8.6, 4.482], [4.531, 5.466, 10.582], [7.89, 8.971, 6.811]], "Sr": [[4.189, 10.671, 6.21], [8.29, 1.564, 7.113], [2.813, 1.252, 9.992], [7.009, 6.358, 1.893], [6.245, 10.285, 10.333], [9.81, 6.446, 8.032], [8.679, 9.813, 2.2], [0.805, 0.347, 3.204], [9.793, 1.955, 0.068], [3.528, 5.918, 4.215], [5.853, 5.991, 7.27]], "Ti": [[8.757, 1.639, 3.907], [1.51, 4.551, 9.791], [2.795, 9.149, 8.896], [2.009, 3.177, 7.106]]}}, "run_times": ["melt and quench on the learned potential PET-MAD-S 1.6 (with VASP's single points, to correct its pressure), 6 runs (99 to 101 atoms): 6,779 to 7,489 s each on 4 vCPUs (AMD EPYC).", "r²SCAN+rVV10 relaxation in VASP, 6 runs (99 to 101 atoms): 276 to 4,016 s each on 16 vCPUs (AMD EPYC, Intel Xeon).", "r²SCAN response to a field in VASP, 4 runs (99 to 101 atoms): 1,989 to 2,327 s each on 16 vCPUs (AMD EPYC).", "r²SCAN+rVV10 force constants in VASP, 4 runs (99 to 101 atoms): 578 to 1,022 s each on 16 vCPUs (AMD EPYC, Intel Xeon).", "r²SCAN+rVV10 elastic constants in VASP, 6 runs (99 to 101 atoms): 850 to 1,526 s each on 16 vCPUs (AMD EPYC, Intel Xeon).", "HSE06 levels in VASP, 4 runs (99 to 101 atoms): 165 to 245 s each on 16 vCPUs (AMD EPYC, Intel Xeon).", "r²SCAN optical spectrum in VASP, 4 runs (99 to 101 atoms): 731 to 1,074 s each on 16 vCPUs (AMD EPYC).", "r²SCAN response to a field in VASP (again, by damped steps, as the Born charges had missed their sum rule), 2 runs (99 to 101 atoms): 2,259 to 2,869 s each on 16 vCPUs (AMD EPYC)."]}